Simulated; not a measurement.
{"formula": "IrPtGe4", "space_group": "I4_1/amd", "property": "plasma frequency and Fermi velocity", "method": {"name": "r²SCAN", "program": "The DFT code and BoltzTraP2 26.3.1", "known_error": "In our tests on 28 metals, its plasma frequencies missed the measured ones by 13% in the median and were mostly too high, most of all in the magnets Fe and FeSn, at 1.7 and 2.6 times the measured."}, "notes": ["BoltzTraP2 interpolated the bands from 278 irreducible k-points. The sums over the Fermi surface are at 300 K, without spin–orbit coupling. The plasma frequency is Drude's, unscreened. All electrons are taken to have one mean free path λ, which isn't calculated. Correlations that make electrons heavier are left out."], "values": {"plasma_frequency_eV": 5.05, "rms_fermi_velocity_1e5_m_per_s": 8.98, "resistivity_times_mean_free_path_1e-16_ohm_m2": 19.2, "lowest_plasma_frequency_eV": 4.84, "highest_plasma_frequency_eV": 5.43, "resistivity_times_mean_free_path_along_best_axis_1e-16_ohm_m2": 17.0, "resistivity_times_mean_free_path_along_worst_axis_1e-16_ohm_m2": 20.6}, "structure": {"origin_choice": 2, "cell": {"a": 5.966, "c": 11.866}, "sites": [["Ir", "4a", 0, 0.75, 0.125], ["Pt", "4b", 0, 0.25, 0.375], ["Ge", "16f", 0.2445, 0, 0]], "relaxed_in": "r²SCAN", "starting_structure": "a calculated one from the Alexandria database"}, "ground_state": {"method": "r²SCAN", "program": "dft", "energy_above_hull_meV_per_atom": 29, "magnetic_order": "none"}, "notes_on_the_results": {"notes": ["The plasma frequency is 4.84 eV in the ab plane and 5.43 along c, with a root mean square of 5.05. On their own k-mesh, these sums have 0.21 states per eV and atom at the Fermi level.", "The resistivity times λ is 20.6 × 10⁻¹⁶ Ω m² in the ab plane and 17.0 along c, with a harmonic mean of 19.2."]}, "run_times": {"this_property": ["r²SCAN single point with band energies (12 atoms, 200 k-points, bands at 46 k-points): 23 s on 4 vCPUs (AMD EPYC).", "r²SCAN single point with band energies, 4 runs (12 atoms, 200 k-points): from 9 s (bands at 100 k-points) to 23 s (bands at 320 k-points) on 16 vCPUs (AMD EPYC), summing to 69 s.", "BoltzTraP2, band interpolation and Boltzmann transport, 3 runs (12 atoms): from 9 s (6 bands, 278 irreducible k-points) to 12 s (5 bands, 46 irreducible k-points) on 4 vCPUs (AMD EPYC), summing to 32 s.", "Together these used 22 vCPU-minutes."]}}